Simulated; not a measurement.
{"formula": "MgV4O9", "space_group": "P4/n", "property": "shifts of the vibrations at Γ with pressure", "method": {"name": "harmonic modes at Γ, from force constants by displacements in r²SCAN+U, in cells with 2% less and more volume, with the shape and atoms relaxed, in the same magnetic order", "program": "The DFT code, with our own scripts for the modes and their slopes", "known_error": "We haven't tested a magnet's slopes against measurement, but in 14 insulators without moments, half of 62 measured slopes, all under 10 cm⁻¹ per GPa, were met within 0.4."}, "notes": ["A Grüneisen parameter is −d ln ν/d ln V, and a slope is that times the frequency over the bulk modulus, both at zero pressure and 0 K.", "In our tests, two codes' Grüneisen parameters differed by up to 0.15 for lines above 170 cm⁻¹, and mostly by up to 0.4 for those from 90 to 150, and none under 90 was compared. For a line near 90 cm⁻¹ that pressure softens fast, they were −5.9 and −4.4.", "Polar modes are taken at their transverse frequencies.", "The remaining notes are on the crystal's structure and ground state.", "r²SCAN+U can choose the wrong magnetic order, or give one to a crystal that really has none.", "A U can give moments to a compound with one d electron that really has none, as it does the metal SrVO₃, and VO₂, whose ions really pair."], "values": {"highest_mode_slope_cm-1_per_GPa": -0.5, "highest_mode_gruneisen_parameter": -0.04, "least_gruneisen_parameter_of_modes_from_50_cm-1": -0.12, "modes": [{"frequency_cm-1": 64, "symmetry": "Bg", "allowed_in": "Raman", "gruneisen_parameter": 1.7, "slope_cm-1_per_GPa": 1.4, "kinetic_energy_and_motion": "O 80%, V 20%"}, {"frequency_cm-1": 108, "symmetry": "Bu", "allowed_in": "neither Raman nor infrared", "gruneisen_parameter": 1.6, "slope_cm-1_per_GPa": 2.3, "kinetic_energy_and_motion": "O 63%, V 37%"}, {"frequency_cm-1": 123, "symmetry": "Ag", "allowed_in": "Raman", "gruneisen_parameter": 0.3, "slope_cm-1_per_GPa": 0.5, "kinetic_energy_and_motion": "V 39%, O 37%, Mg 23%"}, {"frequency_cm-1": 132, "symmetry": "Eu", "allowed_in": "infrared", "gruneisen_parameter": 1.2, "slope_cm-1_per_GPa": 2.1, "kinetic_energy_and_motion": "V 57%, O 41%"}, {"frequency_cm-1": 140, "symmetry": "Au", "allowed_in": "infrared", "gruneisen_parameter": 0.6, "slope_cm-1_per_GPa": 1.2, "kinetic_energy_and_motion": "O 65%, V 34%"}, {"frequency_cm-1": 141, "symmetry": "Eg", "allowed_in": "Raman", "gruneisen_parameter": 0.8, "slope_cm-1_per_GPa": 1.5, "kinetic_energy_and_motion": "O 47%, V 32%, Mg 21%"}, {"frequency_cm-1": 166, "symmetry": "Eu", "allowed_in": "infrared", "gruneisen_parameter": 3.4, "slope_cm-1_per_GPa": 7.4, "kinetic_energy_and_motion": "Mg 62%, O 27%"}, {"frequency_cm-1": 168, "symmetry": "Bg", "allowed_in": "Raman", "gruneisen_parameter": 0.4, "slope_cm-1_per_GPa": 0.8, "kinetic_energy_and_motion": "O 50%, V 50%"}, {"frequency_cm-1": 179, "symmetry": "Eg", "allowed_in": "Raman", "gruneisen_parameter": 2.48, "slope_cm-1_per_GPa": 5.9, "kinetic_energy_and_motion": "Mg 44%, V 29%, O 27%"}, {"frequency_cm-1": 185, "symmetry": "Eu", "allowed_in": "infrared", "gruneisen_parameter": 0.33, "slope_cm-1_per_GPa": 0.8, "kinetic_energy_and_motion": "O 70%, Mg 27%"}, {"frequency_cm-1": 189, "symmetry": "Bu", "allowed_in": "neither Raman nor infrared", "gruneisen_parameter": 0.59, "slope_cm-1_per_GPa": 1.5, "kinetic_energy_and_motion": "O 54%, V 46%"}, {"frequency_cm-1": 201, "symmetry": "Eg", "allowed_in": "Raman", "gruneisen_parameter": 1.02, "slope_cm-1_per_GPa": 2.7, "kinetic_energy_and_motion": "O 50%, Mg 29%, V 20%"}, {"frequency_cm-1": 202, "symmetry": "Au", "allowed_in": "infrared", "gruneisen_parameter": 2.01, "slope_cm-1_per_GPa": 5.4, "kinetic_energy_and_motion": "Mg 69%, O 24%"}, {"frequency_cm-1": 203, "symmetry": "Ag", "allowed_in": "Raman", "gruneisen_parameter": 1.82, "slope_cm-1_per_GPa": 5.0, "kinetic_energy_and_motion": "O 64%, Mg 20%, V 15%"}, {"frequency_cm-1": 217, "symmetry": "Bu", "allowed_in": "neither Raman nor infrared", "gruneisen_parameter": 0.51, "slope_cm-1_per_GPa": 1.5, "kinetic_energy_and_motion": "O 56%, V 44%"}, {"frequency_cm-1": 221, "symmetry": "Ag", "allowed_in": "Raman", "gruneisen_parameter": 2.06, "slope_cm-1_per_GPa": 6.1, "kinetic_energy_and_motion": "Mg 53%, O 31%, V 16%"}, {"frequency_cm-1": 245, "symmetry": "Au", "allowed_in": "infrared", "gruneisen_parameter": 0.81, "slope_cm-1_per_GPa": 2.7, "kinetic_energy_and_motion": "O 63%, V 23%"}, {"frequency_cm-1": 253, "symmetry": "Eu", "allowed_in": "infrared", "gruneisen_parameter": 0.36, "slope_cm-1_per_GPa": 1.2, "kinetic_energy_and_motion": "O 80%, V 20%"}, {"frequency_cm-1": 259, "symmetry": "Eg", "allowed_in": "Raman", "gruneisen_parameter": 1.09, "slope_cm-1_per_GPa": 3.8, "kinetic_energy_and_motion": "O 66%, V 34%"}, {"frequency_cm-1": 262, "symmetry": "Bu", "allowed_in": "neither Raman nor infrared", "gruneisen_parameter": 0.35, "slope_cm-1_per_GPa": 1.2, "kinetic_energy_and_motion": "O 85%, V 15%"}, {"frequency_cm-1": 265, "symmetry": "Bg", "allowed_in": "Raman", "gruneisen_parameter": 0.25, "slope_cm-1_per_GPa": 0.9, "kinetic_energy_and_motion": "V 57%, O 43%"}, {"frequency_cm-1": 265, "symmetry": "Au", "allowed_in": "infrared", "gruneisen_parameter": -0.12, "slope_cm-1_per_GPa": -0.4, "kinetic_energy_and_motion": "O 64%, V 29%"}, {"frequency_cm-1": 266, "symmetry": "Ag", "allowed_in": "Raman", "gruneisen_parameter": 0.35, "slope_cm-1_per_GPa": 1.3, "kinetic_energy_and_motion": "O 66%, V 32%"}, {"frequency_cm-1": 277, "symmetry": "Eg", "allowed_in": "Raman", "gruneisen_parameter": 0.17, "slope_cm-1_per_GPa": 0.6, "kinetic_energy_and_motion": "O 63%, V 35%"}, {"frequency_cm-1": 297, "symmetry": "Bg", "allowed_in": "Raman", "gruneisen_parameter": 0.97, "slope_cm-1_per_GPa": 3.8, "kinetic_energy_and_motion": "O 83%, V 17%"}, {"frequency_cm-1": 308, "symmetry": "Au", "allowed_in": "infrared", "gruneisen_parameter": 0.29, "slope_cm-1_per_GPa": 1.2, "kinetic_energy_and_motion": "O 64%, V 35%"}, {"frequency_cm-1": 319, "symmetry": "Ag", "allowed_in": "Raman", "gruneisen_parameter": 0.07, "slope_cm-1_per_GPa": 0.3, "kinetic_energy_and_motion": "V 54%, O 46%"}, {"frequency_cm-1": 333, "symmetry": "Bg", "allowed_in": "Raman", "gruneisen_parameter": 0.54, "slope_cm-1_per_GPa": 2.4, "kinetic_energy_and_motion": "O 74%, V 26%"}, {"frequency_cm-1": 336, "symmetry": "Eu", "allowed_in": "infrared", "gruneisen_parameter": 0.43, "slope_cm-1_per_GPa": 1.9, "kinetic_energy_and_motion": "O 51%, V 48%"}, {"frequency_cm-1": 338, "symmetry": "Eg", "allowed_in": "Raman", "gruneisen_parameter": 0.46, "slope_cm-1_per_GPa": 2.1, "kinetic_energy_and_motion": "V 55%, O 45%"}, {"frequency_cm-1": 345, "symmetry": "Bu", "allowed_in": "neither Raman nor infrared", "gruneisen_parameter": 0.05, "slope_cm-1_per_GPa": 0.2, "kinetic_energy_and_motion": "O 78%, V 22%"}, {"frequency_cm-1": 349, "symmetry": "Au", "allowed_in": "infrared", "gruneisen_parameter": 1.06, "slope_cm-1_per_GPa": 4.9, "kinetic_energy_and_motion": "O 75%, V 25%"}, {"frequency_cm-1": 368, "symmetry": "Bg", "allowed_in": "Raman", "gruneisen_parameter": 0.48, "slope_cm-1_per_GPa": 2.4, "kinetic_energy_and_motion": "O 84%, V 16%"}, {"frequency_cm-1": 385, "symmetry": "Bu", "allowed_in": "neither Raman nor infrared", "gruneisen_parameter": 0.57, "slope_cm-1_per_GPa": 2.9, "kinetic_energy_and_motion": "V 55%, O 45%"}, {"frequency_cm-1": 390, "symmetry": "Ag", "allowed_in": "Raman", "gruneisen_parameter": 0.31, "slope_cm-1_per_GPa": 1.6, "kinetic_energy_and_motion": "V 62%, O 38%"}, {"frequency_cm-1": 444, "symmetry": "Eg", "allowed_in": "Raman", "gruneisen_parameter": 0.39, "slope_cm-1_per_GPa": 2.3, "kinetic_energy_and_motion": "O 74%, V 26%"}, {"frequency_cm-1": 451, "symmetry": "Ag", "allowed_in": "Raman", "gruneisen_parameter": 0.71, "slope_cm-1_per_GPa": 4.3, "kinetic_energy_and_motion": "O 56%, V 43%"}, {"frequency_cm-1": 458, "symmetry": "Eu", "allowed_in": "infrared", "gruneisen_parameter": 0.28, "slope_cm-1_per_GPa": 1.7, "kinetic_energy_and_motion": "O 73%, V 26%"}, {"frequency_cm-1": 466, "symmetry": "Bg", "allowed_in": "Raman", "gruneisen_parameter": 0.39, "slope_cm-1_per_GPa": 2.4, "kinetic_energy_and_motion": "O 57%, V 43%"}, {"frequency_cm-1": 480, "symmetry": "Eg", "allowed_in": "Raman", "gruneisen_parameter": 0.66, "slope_cm-1_per_GPa": 4.2, "kinetic_energy_and_motion": "O 75%, V 24%"}, {"frequency_cm-1": 482, "symmetry": "Bg", "allowed_in": "Raman", "gruneisen_parameter": 0.46, "slope_cm-1_per_GPa": 3.0, "kinetic_energy_and_motion": "O 59%, V 41%"}, {"frequency_cm-1": 486, "symmetry": "Bu", "allowed_in": "neither Raman nor infrared", "gruneisen_parameter": 0.65, "slope_cm-1_per_GPa": 4.2, "kinetic_energy_and_motion": "O 63%, V 37%"}, {"frequency_cm-1": 495, "symmetry": "Eu", "allowed_in": "infrared", "gruneisen_parameter": 0.87, "slope_cm-1_per_GPa": 5.7, "kinetic_energy_and_motion": "O 80%, V 20%"}, {"frequency_cm-1": 523, "symmetry": "Au", "allowed_in": "infrared", "gruneisen_parameter": 0.22, "slope_cm-1_per_GPa": 1.6, "kinetic_energy_and_motion": "O 68%, V 32%"}, {"frequency_cm-1": 542, "symmetry": "Ag", "allowed_in": "Raman", "gruneisen_parameter": 0.79, "slope_cm-1_per_GPa": 5.7, "kinetic_energy_and_motion": "O 99%"}, {"frequency_cm-1": 549, "symmetry": "Eu", "allowed_in": "infrared", "gruneisen_parameter": 0.77, "slope_cm-1_per_GPa": 5.7, "kinetic_energy_and_motion": "O 70%, V 30%"}, {"frequency_cm-1": 561, "symmetry": "Au", "allowed_in": "infrared", "gruneisen_parameter": 0.97, "slope_cm-1_per_GPa": 7.3, "kinetic_energy_and_motion": "O 85%; stretches V–O"}, {"frequency_cm-1": 570, "symmetry": "Eg", "allowed_in": "Raman", "gruneisen_parameter": 0.92, "slope_cm-1_per_GPa": 7.0, "kinetic_energy_and_motion": "O 92%"}, {"frequency_cm-1": 608, "symmetry": "Ag", "allowed_in": "Raman", "gruneisen_parameter": 0.84, "slope_cm-1_per_GPa": 6.9, "kinetic_energy_and_motion": "O 88%"}, {"frequency_cm-1": 652, "symmetry": "Au", "allowed_in": "infrared", "gruneisen_parameter": 0.37, "slope_cm-1_per_GPa": 3.2, "kinetic_energy_and_motion": "O 78%, V 22%"}, {"frequency_cm-1": 675, "symmetry": "Eu", "allowed_in": "infrared", "gruneisen_parameter": 0.74, "slope_cm-1_per_GPa": 6.7, "kinetic_energy_and_motion": "O 93%; stretches V–O"}, {"frequency_cm-1": 699, "symmetry": "Bg", "allowed_in": "Raman", "gruneisen_parameter": 0.88, "slope_cm-1_per_GPa": 8.2, "kinetic_energy_and_motion": "O 93%; stretches V–O"}, {"frequency_cm-1": 713, "symmetry": "Eg", "allowed_in": "Raman", "gruneisen_parameter": 0.78, "slope_cm-1_per_GPa": 7.4, "kinetic_energy_and_motion": "O 86%"}, {"frequency_cm-1": 727, "symmetry": "Bu", "allowed_in": "neither Raman nor infrared", "gruneisen_parameter": 0.81, "slope_cm-1_per_GPa": 7.8, "kinetic_energy_and_motion": "O 82%, V 18%; stretches V–O"}, {"frequency_cm-1": 952, "symmetry": "Bg", "allowed_in": "Raman", "gruneisen_parameter": 0.03, "slope_cm-1_per_GPa": 0.4, "kinetic_energy_and_motion": "O 76%, V 24%; stretches V–O"}, {"frequency_cm-1": 962, "symmetry": "Bu", "allowed_in": "neither Raman nor infrared", "gruneisen_parameter": 0.01, "slope_cm-1_per_GPa": 0.1, "kinetic_energy_and_motion": "O 76%, V 24%; stretches V–O"}, {"frequency_cm-1": 965, "symmetry": "Eu", "allowed_in": "infrared", "gruneisen_parameter": 0.0, "slope_cm-1_per_GPa": 0.0, "kinetic_energy_and_motion": "O 76%, V 23%; stretches V–O"}, {"frequency_cm-1": 977, "symmetry": "Eg", "allowed_in": "Raman", "gruneisen_parameter": 0.0, "slope_cm-1_per_GPa": -0.1, "kinetic_energy_and_motion": "O 76%, V 24%; stretches V–O"}, {"frequency_cm-1": 986, "symmetry": "Au", "allowed_in": "infrared", "gruneisen_parameter": -0.04, "slope_cm-1_per_GPa": -0.5, "kinetic_energy_and_motion": "O 76%, V 24%; stretches V–O"}, {"frequency_cm-1": 1015, "symmetry": "Ag", "allowed_in": "Raman", "gruneisen_parameter": -0.04, "slope_cm-1_per_GPa": -0.5, "kinetic_energy_and_motion": "O 74%, V 26%; stretches V–O"}], "bulk_modulus_GPa": 75, "percent_change_of_axes_for_1_percent_of_volume": {"a": 0.21, "c": 0.59}}, "structure": {"origin_choice": 2, "cell": {"a": 8.165, "c": 4.821}, "sites": [["Mg", "2c", 0.25, 0.25, 0.317], ["V", "8g", 0.0338, 0.6584, 0.1401], ["O", "2a", 0.25, 0.75, 0], ["O", "8g", 0.0138, 0.3164, 0.5376], ["O", "8g", 0.0472, 0.1455, 0.0426]], "relaxed_in": "r²SCAN+U (U = 1 eV on V)", "starting_structure": "a calculated one from the Alexandria database"}, "ground_state": {"method": "r²SCAN+U", "program": "dft", "energy_above_hull_meV_per_atom": 57, "magnetic_order": "antiferromagnetic"}, "notes_on_the_results": {"notes": ["A separate calculation of its harmonic spectrum, by frozen waves, found no imaginary mode at its own wavevectors."]}, "run_times": {"this_property": ["r²SCAN+U relaxation in a fixed cell, 5 runs (28 atoms, 128 k-points, spin-polarised): from 37 s (1 step) to 1.8 min (6 steps) on 16 vCPUs (AMD EPYC), summing to 5.8 min.", "r²SCAN+U finite-difference Γ-point phonons with their ground state, 3 runs (28 atoms, 48 k-points, spin-polarised): 9.5 to 15 min each on 16 vCPUs, summing to 40 min.", "Together these used 12 vCPU-hours."]}}